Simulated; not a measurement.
{"formula": "ZnSiN2", "space_group": "Pna2_1", "property": "barrier to an ion's migration", "of": {"ion": "Zn", "charge": 2, "mechanism": "vacancy", "path": "the easiest that leads in all three directions"}, "method": {"name": "r²SCAN in a supercell, on paths from nudged elastic bands in the learned potential PET-MAD", "program": "The DFT code, with UPET 0.3.1 and ASE 3.30 for the paths", "known_error": "For doubly charged ions in crystals without moments we have compared only four barriers with measurements, which plain r²SCAN missed by 0.1 to 0.3 eV, three of them too low."}, "notes": ["The barrier is the least energy, above the lowest form of one isolated vacancy, at which the hops that were found join into one network in three directions. The energy to make the vacancy, its binding to other defects, and zero-point motion are left out.", "The supercell has 64 atoms and repeats every 9.6 Å, with the crystal's lattice held. The vacancy is made by removing Zn²⁺, against a uniform background charge, so no polaron goes with it.", "The potential's own values, the neighbours at the saddle and the size corrections come from structures that the learned potential PET-MAD relaxed and DFT didn't. The potential was trained on r²SCAN, and has no notion of charge.", "Each energy has its own size correction, for the strain between the defect and its periodic copies, which the potential finds in a cell of 256 atoms. By a sum over point charges, the charge's interaction with its copies makes the barrier too high by about 0.9 eV divided by the static permittivity, which wasn't calculated.", "Fixed settings of the search for hops, unless a run says otherwise: BFGS relaxes the defect's forms to 0.015 eV/Å or for 150 steps, whichever comes first. A band starts with 5 to 9 images between its ends, and has springs of 1 eV/Å² and the improved tangent. FIRE moves it to 0.3 eV/Å or for 25 steps, and then, with its top image climbing and looser limits for the others, to 0.04 eV/Å or for 80 steps. A band that passes a resting place is split there. A top image that hasn't settled is then moved on its own, by BFGS. A hop is given up if its ends relax to other places, if over 0.12 eV/Å is left on its top image, or if an atom jumps over 2.2 Å between images. In a larger cell BFGS relaxes each form and saddle to 0.01 eV/Å or for 110 steps, with a saddle kept from moving along its band. Any band still running 120 minutes into the search is stopped, and so is any relaxation at 180 minutes.", "Fixed settings of DFT's correction of a hop: it takes up to 10 quasi-Newton steps, which start from the potential's force constants and move no atom over 0.2 Å. They end once the next is predicted to change the energy by under 0.02 eV, or 0.06 after the last that is allowed, and that change is added. A saddle whose first forces reach 0.15 eV/Å (rms) is also tested by a step off it, if any step is left.", "The remaining notes are on the crystal's structure and ground state.", "The gap in r²SCAN is typically 20 to 30% too narrow, by our tests."], "caution": "Some of these results are doubtful; see the notes after them.", "structure": {"cell": {"a": 5.235, "b": 6.254, "c": 5.022}, "sites": [["Zn", "4a", 0.0836, 0.1245, 0], ["Si", "4a", 0.0727, 0.6251, 0.001], ["N", "4a", 0.0555, 0.5988, 0.3469], ["N", "4a", 0.1077, 0.1519, 0.4055]], "relaxed_in": "r²SCAN", "starting_structure": "a calculated one from the Materials Project"}, "values": {"barrier_in_all_three_directions_eV": 1.1, "hops_calculated_in_DFT": [{"between": "two Zn sites", "length_Å": 3.05, "direction": "along ⟨210⟩", "saddle_above_the_lowest_form_eV": 0.91}, {"between": "two Zn sites", "length_Å": 3.08, "saddle_above_the_lowest_form_eV": 1.1}], "neighbours_of_the_moving_ion": {"at_the_limiting_saddle": "2 N at 1.80 to 1.89 Å, 1 more N at 2.47 Å and 4 Si at 2.57 to 2.95 Å", "nearest_other_atom_there": "N at 2.70 Å", "nearest_N_there_had_they_not_moved": "1.59 to 1.76 Å", "nearest_N_when_it_is_on_its_lattice_site": "4 at 2.04 Å"}, "size_correction_in_the_barrier_eV": -0.08, "by_the_learned_potential_alone": {"barrier_in_all_three_directions_eV": 0.94, "energies_along_the_limiting_hop_without_size_correction_eV": [0.0, 0.56, 1.02, 0.87, 0.55, 0.25, 0.0], "limiting_hop_bows_by_Å": 0.3}}, "ground_state": {"method": "r²SCAN", "program": "dft", "energy_above_hull_meV_per_atom": 0, "magnetic_order": "none"}, "notes_on_the_results": {"notes": ["For the lowest vacancy, the limiting saddle and the other saddle, DFT's energy is that of a structure which the potential relaxed and DFT didn't, since DFT's forces on it were already small.", "On the potential's vacancy and saddle, r²SCAN found forces of 0.09 eV/Å (rms), so small that the energy to be gained by relaxing was only estimated.", "The easiest path, which crosses the crystal along a, takes 0.91 eV, by a calculation that rests partly on structures which only the potential relaxed.", "In the supercell the potential has 0.98 eV for the saddle that limits its own easiest path, and on the same structures, with no atom moved, a second potential, PET-OMat, has 0.99 eV.", "The search follows a limited number of forms and hops, and can miss a lower path. Of 4 candidate hops, 2 were followed to a saddle."]}, "run_times": {"this_property": ["The learned potential PET-MAD, relaxations and nudged elastic bands for a vacancy's hops (63 atoms, at least 2 paths, minima and saddles relaxed again with 255 atoms): 96 s on 16 vCPUs (Intel Xeon).", "The learned potential PET-MAD, finite-difference Hessian to precondition DFT's steps, 3 runs (63 atoms): 40 to 44 s each on 4 vCPUs (AMD EPYC), summing to 2.1 min.", "r²SCAN single point, 3 runs (63 atoms, 1 k-point, charged cell): 7 to 8 s each on 4 vCPUs (AMD EPYC), summing to 23 s.", "Together these used 36 vCPU-minutes."]}}